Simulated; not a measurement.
{"formula": "Y5PtSb2", "space_group": "Pnma", "property": "magnetic ground state among collinear orders", "method": {"name": "r²SCAN+rVV10", "program": "dft", "known_error": "On metals with no moment on V to Ni or in an f shell in our tests, it told rightly whether a magnet has a net moment or is an antiferromagnet in 4 of 7, gave moments to 7 of 18 that have no magnetic order, and made weak magnets' moments several times too large. Its competing phases and elements may have used one too. Put on one zero, their energies agreed within 0.13 meV per atom in nine of ten, but about one magnetic run in fifty ended in another state."}, "notes": ["The moments are spins alone, and a site's is that within a sphere whose radius is about 0.4 of its atom's shortest bond.", "A label such as Y1 counts that element's sites, in the structure's order.", "The values with spin–orbit coupling rest on a further run, with no atom moved and the spins started along c. All the others leave it out.", "The polarisation is averaged over about 0.1 eV."], "caution": "Some of these results are doubtful; see the notes after them.", "values": {"magnetic_order": "ferromagnetic", "kind_of_order_is_decided_in_this_method": false, "net_moment_μB_per_formula_unit": 1.08, "magnetisation_T": 0.058, "site_moments_μB": {"Y1": 0.1, "Y3": 0.08, "Y4": 0.07, "Pt": 0.03}, "spin_polarisation_at_fermi_level_percent": 24, "with_spin_orbit": {"net_spin_moment_μB_per_formula_unit": 1.13}, "without_it_on_the_same_k_points": {"net_spin_moment_μB_per_formula_unit": 1.12}, "list_of_orders": [{"order": "parallel spins", "energy_meV_per_magnetic_atom": 0}, {"order": "no moments", "energy_meV_per_magnetic_atom": 13.6}]}, "structure": {"cell": {"a": 12.261, "b": 8.846, "c": 7.988}, "sites": [["Y", "4c", -0.0002, 0.25, 0.0461], ["Y", "4c", 0.2118, 0.25, 0.3319], ["Y", "4c", 0.3053, 0.25, 0.8622], ["Y", "8d", 0.0712, 0.0437, 0.6799], ["Pt", "4c", 0.4883, 0.25, 0.0777], ["Sb", "8d", 0.1732, 0.5072, 0.0606]], "relaxed_in": "r²SCAN+rVV10", "starting_structure": "a calculated one from the Materials Cloud three-dimensional crystals database, as copied in the data set Massive Atomic Diversity"}, "ground_state": {"method": "r²SCAN+rVV10", "program": "dft", "energy_above_hull_meV_per_atom": 0}, "notes_on_the_results": {"notes": ["By their coarse meshes of k-points, the list's energies can be several meV off.", "The magnetic order is undecided, since no order with opposed spins was tried. The values are for parallel spins. DFT often gives a metal weak moments that the real one lacks, so this one's may not be real.", "This is the lowest state found from two collinear starts. The list's distances and energies, per magnetic atom, are from rougher runs with fewer k-points, on the structure relaxed from parallel spins. With the two compared states relaxed and with the full k-points, the best other state lies 11.0 meV per magnetic atom higher. Most of the moment lies outside the spheres of the atoms that count as magnetic, so these energies aren't couplings between those atoms' spins. The atoms that count as magnetic here are 4/5 of the Y."]}}